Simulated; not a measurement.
{"formula": "La2NiGa", "space_group": "P2_1/m", "property": "optical response and colour of a metal", "method": {"name": "r²SCAN", "program": "dft", "known_error": "In our tests on 21 metals, its reflectance near 633 nm missed the measured one by 4 percentage points in the median, but by 19 to 28 in copper, TiN and AuAl₂, and in an earlier test by 38 in VN."}, "notes": ["The spectrum is that of independent particles, without local fields or spin–orbit coupling. The free electrons' damping isn't calculated, but taken as 0.1 eV. The transitions between bands are smeared by 0.1 eV, and their lifetimes, which would smooth peaks and dips, are left out.", "A reflectance is a flat surface's at normal incidence, and the colour is that of its mirror reflection in daylight. They and ε are means over polarisations. The film is free-standing and has that mean ε, and the sunlight is AM1.5G. The sphere is far smaller than the wavelength, and a value for a range is a mean over photon energy.", "r²SCAN misplaces the f levels of La, so the transitions from or to them are unreliable.", "The lowest plasmon is taken as the first energy at which ε₁ rises through zero with an ε₂ under 2, or under 5 if that zero is sharp. The strongest peak of energy loss can lie far higher. Over 8 eV ε₁ often grazes zero, so the plasmon can be many eV wide, and another zero could have counted. Its energy hasn't been tested against measurement."], "structure": {"cell": {"a": 5.301, "b": 4.476, "c": 8.492, "beta": 96.76}, "sites": [["La", "2e", 0.2175, 0.25, 0.4519], ["La", "2e", 0.7379, 0.25, 0.9006], ["Ni", "2e", 0.1788, 0.25, 0.7974], ["Ga", "2e", 0.6894, 0.25, 0.2609]], "relaxed_in": "r²SCAN", "starting_structure": "a calculated one from the Alexandria database"}, "values": {"unscreened_plasma_energy_of_free_electrons_eV": 2.62, "least_unscreened_plasma_energy_over_polarisations_eV": 2.12, "polarisation_of_plasmon_and_onset": "in the direction in which the crystal conducts best", "lowest_plasmon_eV": 12.15, "interband_onset_eV": null, "reflectance_percent": {"450 nm": 54, "550 nm": 54, "633 nm": 54, "650 nm": 54}, "permittivity_at_633_nm": {"ε1": 1.2, "ε2": 22}, "interband_ε2": {"0.5 eV": 57, "0.75 eV": 47, "1 eV": 31, "1.25 eV": 25, "1.5 eV": 24, "2 eV": 21, "3 eV": 13, "5 eV": 6.1}, "colour_CIELAB": {"L*": 78, "a*": 0, "b*": 1, "C*": 1}, "sunlight_absorbed_by_an_opaque_piece_percent": 44, "daylight_through_a_10_nm_film_percent": 22, "width_of_hyperbolic_range_eV": 0.0, "absorption_of_a_small_sphere_in_water_um2_per_um3": {"400 to 700 nm": 16, "700 to 1350 nm": 5.7}, "mean_interband_ε2_from_800_to_2500_nm": 35}, "ground_state": {"method": "r²SCAN", "program": "dft", "energy_above_hull_meV_per_atom": 14, "magnetic_order": "none"}, "notes_on_the_results": {"notes": ["The free electrons' plasma energy is 2.62 eV (2.9 at 18° from a, 2.8 along b and 2.1 at 24° from c). The plasmon is given for light polarised in the direction in which the crystal conducts best. That polarisation's ε₁ first rises through zero at 0.48 eV, but with an ε₂ of 65 that is too damped to count as a plasmon. The lowest zero that is sharp, or has little loss, is the plasmon at 12.15 eV.", "For light polarised in the direction in which the crystal conducts best, the ε₂ of the transitions between bands is already over 1 at 0.3 eV, the lowest energy that is looked at, so no onset is given. A clear window, in which it stays under 1 just above the plasmon, is looked for only where the plasmon lies under 5 eV.", "At 633 nm, depending on the polarisation, the reflectance runs from 52 to 57%, a contrast of 5 points.", "The absorption of a small sphere of it in water has no strong, clear peak between 0.5 and 5 eV, but rises to 83 μm² per μm³ by 5 eV. The sphere's plasmon needs ε₁ near −3.5 and a small ε₂.", "From 0.41 eV to 0.86 eV, ε₁ is negative for one polarisation and positive for another, and that is the widest of several such stretches. But to count as hyperbolic it has to be larger in size than ε₂ in both, and no such range is 0.05 eV wide. Within that stretch it comes nearest at 0.60 eV, where ε is −20 + 48i along b and 12 + 63i at 3° from a."]}, "run_times": {"this_property": ["r²SCAN single point with independent-particle optics (8 atoms, 280 k-points, 114 empty bands): 63 min on 4 vCPUs (AMD EPYC)."]}}